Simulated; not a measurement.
{"formula": "SrCoC", "space_group": "P2_1/c", "property": "optical response and colour of a metal", "method": {"name": "r²SCAN", "program": "our DFT code", "known_error": "In our tests on 21 metals, its reflectance near 633 nm missed the measured one by 4 percentage points in the median, but by 19 to 28 in copper, TiN and AuAl₂, and in an earlier test by 38 in VN."}, "notes": ["The spectrum is that of independent particles, without local fields or spin–orbit coupling. The free electrons' damping isn't calculated, but taken as 0.1 eV. The transitions between bands are smeared by 0.1 eV, and their lifetimes, which would smooth peaks and dips, are left out.", "A reflectance is a flat surface's at normal incidence, and the colour is that of its mirror reflection in daylight. They and ε are means over polarisations. The film is free-standing and has that mean ε, and the sunlight is AM1.5G. The sphere is far smaller than the wavelength, and a value for a range is a mean over photon energy. The dip is the lowest clear local minimum from 390 to 750 nm, and its place is only rough.", "The remaining notes are on the crystal's structure and ground state.", "r²SCAN puts the magnetic metals Cr, Fe and Co too low in energy beside many of their compounds, so one that has been made can seem unstable, most of all where that element is among its competing phases."], "caution": "Some of these results are doubtful; see the notes after them.", "structure": {"cell": {"a": 5.586, "b": 6.264, "c": 6.372, "beta": 120.6}, "sites": [["Sr", "4e", 0.1492, 0.0428, 0.3334], ["Co", "4e", 0.4625, 0.6272, 0.613], ["C", "4e", 0.4542, 0.6635, 0.3158]], "relaxed_in": "r²SCAN", "starting_structure": "a calculated one from the Alexandria database"}, "values": {"unscreened_plasma_energy_of_free_electrons_eV": null, "polarisation_of_plasmon_and_onset": "none, as they are those of the mean ε", "lowest_plasmon_eV": null, "interband_onset_eV": null, "reflectance_percent": {"450 nm": 41, "550 nm": 45, "633 nm": 45, "650 nm": 44}, "permittivity_at_633_nm": {"ε1": 3.7, "ε2": 14}, "dip_in_reflectance": {"wavelength_nm": 720, "reflectance_percent": 41}, "interband_ε2": {"0.5 eV": 28, "0.75 eV": 23, "1 eV": 23, "1.25 eV": 27, "1.5 eV": 15, "2 eV": 14, "3 eV": 7.5, "5 eV": 5.3}, "colour_CIELAB": {"L*": 73, "a*": -1, "b*": 4, "C*": 4}, "sunlight_absorbed_by_an_opaque_piece_percent": 54, "daylight_through_a_10_nm_film_percent": 34, "width_of_hyperbolic_range_eV": 0.0, "absorption_of_a_small_sphere_in_water_um2_per_um3": {"400 to 700 nm": 18, "700 to 1350 nm": 5.1}, "mean_interband_ε2_from_800_to_2500_nm": 24}, "ground_state": {"method": "r²SCAN", "program": "our DFT code", "energy_above_hull_meV_per_atom": 97, "magnetic_order": "none"}, "repeats": [{"of": "a metal's optical spectrum", "report": ["Where the record gives no value, any figure that this repeat has for it isn't a value either.", "Optical spectrum by independent particles, in VASP with r²SCAN, on the structure that r²SCAN relaxed in our DFT code, without local fields or spin–orbit coupling. It takes from our DFT code what the highest bands add to ε₁. The free electrons' damping isn't calculated, but taken as 0.1 eV. VASP smears the transitions by 0.25 eV, against 0.1 in our DFT code, so more of the lowest ones' absorption can show at 0.5 eV.", "The free electrons' plasma energy is 1.69 eV (2.2 along b, 1.8 at 3° from c and 0.7 nearly perpendicular to the bc plane). The plasmon is given for light polarised in the direction in which the crystal conducts best. That polarisation's ε₁ first rises through zero at 0.32 eV, but with an ε₂ of 63 that is too damped to count as a plasmon. The lowest zero that is sharp, or has little loss, is the plasmon at 10.46 eV.", "The transitions between bands give a mean ε₂ of 26 at 0.5 eV, 24 at 1 eV, 13 at 2 eV, 7.7 at 3 eV and 5.4 at 5 eV. For light polarised in the direction in which the crystal conducts best, their ε₂ is already over 1 at 0.3 eV, the lowest energy that is looked at, so no onset is given. A clear window, in which it stays under 1 just above the plasmon, is looked for only where the plasmon lies under 5 eV.", "At 633 nm (1.96 eV) the mean ε is 3.3 + 14i, which carries no surface plasmon at this wavelength, so that the quality −ε₁/ε₂ counts as 0, and a flat surface reflects 44%, as a mean over polarisations. By axis, ε is −1.0 + 16i at 13° from c, 1.7 + 18i along b and 9.3 + 6.2i at 44° from a. With the polarisation, the reflectance runs from 30 to 51%, a contrast of 21 points.", "It reflects 41% at 450 nm, 44% at 550 nm and 44% at 650 nm. In daylight that is a lightness L* of 72, with a* = −1 (red is positive and green negative) and b* = 4 (yellow is positive and blue negative), for a chroma of 4.", "An opaque piece absorbs 54% of sunlight (AM1.5G), and a free film 10 nm thick, with its ε averaged over directions, would pass 35% of daylight.", "A sphere of it in water, far smaller than the wavelength, has a cross-section for absorption, in μm² for each μm³, of 17 from 400 to 700 nm and 5.0 from 700 to 1350 nm, as means over photon energy. It has no strong, clear peak between 0.5 and 5 eV, but rises to 59 by 5 eV. The sphere's plasmon needs ε₁ near −3.5 and a small ε₂.", "From 800 to 2500 nm the transitions between bands give a mean ε₂ of 23. Within that range their ε₂ is 26 at 0.5 eV, 24 at 0.75 eV, 24 at 1 eV, 24 at 1.25 eV and 17 at 1.5 eV.", "From 4.47 eV to 8 eV, the highest that is looked at, ε₁ is negative for one polarisation and positive for another, and that is the widest of several such stretches. But to count as hyperbolic it has to be larger in size than ε₂ in both, and no such range is 0.05 eV wide. Within that stretch it comes nearest at 6.12 eV, where ε is −0.89 + 4.3i at 4° from c and 1.3 + 6.2i nearly perpendicular to the bc plane.", "These values are from the mean of the spectra on several k-meshes, whose plasma energies are 1.6, 1.7 and 1.7 eV."]}], "notes_on_the_results": {"notes": ["In this method it is a semimetal, whose few free carriers depend on how the Fermi level is smeared. Their plasma energy comes out about 1.4 eV (1.8 along b, 1.5 at 7° from c and 0.7 nearly perpendicular to the bc plane), which is too rough to count as a value, and the plasmon gets none either.", "Up to 8 eV, the mean ε₂ of the transitions between bands has a local peak of 29 at 1.2 eV. It is already over 1 at 0.3 eV, the lowest energy that is looked at, so no onset is given.", "At 633 nm, by axis, ε is −1.5 + 17i at 13° from c, 2.5 + 20i along b and 10 + 6.5i at 43° from a. Depending on the polarisation, the reflectance runs from 32 to 53%, a contrast of 21 points.", "The absorption of a small sphere of it in water has no strong, clear peak between 0.5 and 5 eV, but rises to 61 μm² per μm³ by 5 eV. The sphere's plasmon needs ε₁ near −3.5 and a small ε₂.", "From 4.45 eV to 8 eV, the highest that is looked at, ε₁ is negative for one polarisation and positive for another, and that is the widest of several such stretches. But to count as hyperbolic it has to be larger in size than ε₂ in both, and no such range is 0.05 eV wide. Within that stretch it comes nearest at 6.03 eV, where ε is −1.0 + 4.6i at 4° from c and 1.4 + 6.4i nearly perpendicular to the bc plane."]}, "run_times": {"this_property": ["Our DFT code, r²SCAN single point with independent-particle optics (12 atoms, 336 k-points, 161 bands, k·p interpolation between the k-points): 67 s on 16 vCPUs (AMD EPYC)."]}}